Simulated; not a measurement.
{"formula": "La4IrAu2", "space_group": "C2/m", "property": "electric field gradients and quadrupole couplings", "method": {"name": "r²SCAN", "program": "dft", "known_error": "These runs use the DFT code's usual PAW data, as the ground state did."}, "notes": ["The gradients are for atoms at rest. Vzz is the tensor's principal value of largest size. A coupling is the size of eQVzz/h, for the isotope's tabulated quadrupole moment Q (Stone, IAEA, INDC(NDS)-0833, 2021). A site's number counts its element's sites in the structure's order.", "Spin–orbit coupling is left out, which can move the gradients at and beside Ir and Au. In our tests it moved some heavy elements' by next to nothing, and Bi's in Bi₂Se₃ by over half."], "caution": "Some of these results are doubtful; see the notes after them.", "values": {"sites": {"La1": {"Vzz_1e21_V_per_m2": 4.89, "asymmetry": 0.86, "isotope": "139La", "quadrupole_coupling_size_MHz": 24.4, "highest_NQR_line_MHz": 4.81}, "La2": {"Vzz_1e21_V_per_m2": 9.26, "asymmetry": 0.57, "isotope": "139La", "quadrupole_coupling_size_MHz": 46.1, "highest_NQR_line_MHz": 9.55}, "Ir": {"Vzz_1e21_V_per_m2": 20.6, "asymmetry": 0.28, "isotope": "191Ir", "quadrupole_coupling_size_MHz": 406, "highest_NQR_line_MHz": 206}, "Au": {"Vzz_1e21_V_per_m2": 25.6, "asymmetry": 0.54, "Vzz_axis": "at 88° to its shortest bond (to Au)", "isotope": "197Au", "quadrupole_coupling_size_MHz": 339, "highest_NQR_line_MHz": 178}}}, "structure": {"cell": {"a": 14.771, "b": 4.589, "c": 6.412, "beta": 100.04}, "sites": [["La", "4i", 0.1575, 0, 0.3136], ["La", "4i", 0.4178, 0, 0.1911], ["Ir", "2a", 0, 0, 0], ["Au", "4i", 0.2302, 0, 0.8415]], "relaxed_in": "r²SCAN", "starting_structure": "a calculated one from the Alexandria database"}, "ground_state": {"method": "r²SCAN", "program": "dft", "energy_above_hull_meV_per_atom": 60, "magnetic_order": "ferromagnetic", "kind_of_order_is_decided_in_this_method": false}, "notes_on_the_results": {"notes": ["By Löwdin's projections in the DFT code, Au's d orbitals hold 9.58 electrons, and dxy + dx²−y² − (dxz + dyz)/2 − dz² is 0.00, with z along the axis of Vzz. These counts move charge from anions to cations, so they compare only between sites with like neighbours, and to about 0.03 electron. A positive imbalance makes Vzz more positive, but uneven p orbitals, which aren't counted, often outweigh it.", "The gradient at Au is less sure than the known error says. Those of linear gold(I) were 11 to 38% too small, and those of square-planar gold(III) up to 1.9 mm/s off, most of all where the measured one is near zero.", "The gradient at Ir is less sure than the known error says.", "At La1, La2 and Ir, a coarser mesh of k-points may change the gradient by up to a quarter, or by 0.04 × 10²¹ V/m² where it is small.", "Where the asymmetry is near 1, Vzz's sign and axis say little.", "The remaining notes are on the crystal's structure and ground state.", "The magnetic order is undecided, since the lowest states are too close to rank with confidence. DFT often gives a metal weak moments that the real one lacks, so this one's may not be real."]}, "run_times": {"this_property": ["r²SCAN single point with electric field gradients (7 atoms, 1,920 k-points, spin-polarised): 6.3 min on 16 vCPUs (Intel Xeon).", "r²SCAN single point with electric field gradients on a coarser k-mesh as a check (7 atoms, 960 k-points, spin-polarised): 2.1 min on 16 vCPUs (Intel Xeon).", "r²SCAN single point (7 atoms, 480 k-points, spin-polarised): 68 s on 16 vCPUs (AMD EPYC).", "Together these used 2.5 vCPU-hours."]}}